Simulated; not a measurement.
{"subject": "A step of wet etching: the Ga–O bond of Ga(OH)₂(H₂O)–OIn(OH)₂(H₂O), attacked in water by HF, with 3 further water molecules", "context": "The cluster is a free molecule that stands for one site of an oxide of In, Ga, Zn or Sn, such as IGZO or ITO, with no lattice to hold it. A metal starts with at most four neighbours here, fewer than it has in many solids, and so may react far more easily than its film. Its levels include its uptake of water, which is taken to be fast, so they aren't like for like with a nonmetal's. It can take up only the case's own few waters, which it shares with any second metal, so it may still have too few. The etchant is met in dilute HF. Clusters and etchants are crossed systematically, so this needn't be a workable etch, and one step's rate isn't a film's etch rate.", "cluster_smiles": "[OH][In]([OH])(<-[OH2])[O:2][Ga:1]([OH])([OH])<-[OH2]", "etchant_smiles": "[FH:3]", "numbered_atoms": "1 is the centre, 2 leaves it, and 3 or an atom like it attacks. Protons on N, O, S and halogens are free to move, so the names are of the starting forms.", "total_charge": 0, "method": {"search": "A learned potential (OrbMol-v2), with a correction for the solvent that we fitted to DFT, searched at random for the complexes, intermediates and saddles, with protons passing directly or by way of the other molecules. It kept only paths on which the named etchant breaks the named bond, though a water may bind the centre too, and which leave the cluster's other bonds whole. So an attack by another of the molecules, on another bond or on a capping group may be faster. It also left out structures with a further bridge to a metal, which can be much lower. Most of that search ran on a quicker network that we taught to copy the potential, which then refined the lowest. A second search tried more of the waters on each metal, and other ways of sharing them and their protons, at the minima and saddles of the likelier paths, and a third did so again at those that then seemed to decide the barrier. DFT converged those that seemed clearly lower, and ωB97M-V chose among them. B3LYP-D4 binds each of a metal's ligands about 10 kJ/mol more weakly than ωB97M-V. That, and its liking for H₃O⁺, were then allowed for in choosing those forms, the paths and the side wells. All structures are closed shells, so no path by way of radicals, or of the solid's own electrons and holes, was searched.", "structures_and_vibrations": "B3LYP-D4 in PySCF, in a C-PCM continuum of water with SMD's radii (but at least 2 Å for metals), then converged the lowest candidates, followed each saddle downhill to both its ends by relaxations in short steps, and gave the vibrations, by differences of its forces. Its basis is def2-SVP on H to F, and def2-TZVP on heavier atoms without the main groups' f functions, with diffuse functions on N, chalcogens and halogens. Every structure, vibration and energy here is from DFT or beyond. ", "energies": "Final energies are single points by PySCF, in the def2-TZVPD basis with density fitting, in SMD's continuum of water at 25 °C, with SMD18's radii for Br and I and at least 2 Å for each metal. Elements past Kr have def2's scalar-relativistic core potentials, and there is no other relativity, no spin–orbit coupling and no counterpoise correction. The second continuum is C-PCM, with 1.2 times the van der Waals radii (1.32 Å for H, and at least 2.4 Å for metals) and no surface tensions. The values in a vacuum are on the same structures. There most ions with two or more negative charges don't bind their last electrons, which only the basis holds in. CCSD(T) is a composite estimate of its basis limit in a vacuum, with ωB97M-V's solvation energy added: Hartree–Fock in quadruple zeta, MP2's correlation extrapolated from triple and quadruple zeta (both by PySCF), and Psi4's DLPNO-CCSD(T) less its local MP2 in triple zeta, with its normal cut-offs, but for a tight one on pairs and looser ones on triples. The bases are jun-cc-pV(n+d)Z for H, B to F and Al to Cl, cc-pwCVnZ for the d block, and aug-cc-pwCVnZ less its highest diffuse shell for the heavier p block, with core potentials from Cu on. The d block's outer cores and the heavier p block's d shells are correlated, and other cores are frozen. On 14 small reactions of ours, the local approximation was 0.014 eV (0.6% of their mean size) from canonical CCSD(T) on average, and at most 0.04 eV (3%), and bound every complex a little too weakly.", "charges_and_bond_orders": "Charges, Wiberg's bond orders (both in intrinsic atomic orbitals) and frontier levels are ωB97M-V's in SMD. Atoms are numbered by their lines in that point's own structure, and angles are in degrees.", "free_energies": "A free energy adds to each method's energy the zero-point and thermal terms of a rigid rotor and harmonic oscillator, with Grimme's free-rotor entropy for soft modes, at 1 mol/L. Each state is the lowest arrangement that was found for it, with no symmetry number or entropy of conformers, so values are for one bond. Changes of conformer and of hydrogen bonds, the moves of protons away from an intermediate's centre or within the reactants' and products' complexes, and a metal's uptake of water are all taken to be fast.", "barriers_and_rates": "The barrier is the largest rise in free energy along the path, from the separate reactants, their complex, or any intermediate that is reached before that rise's top. B3LYP-D4, with estimated thermal terms, judges which minima off the path are so reached. But where such a minimum seemed deep enough to raise the barrier, and its way in lay within about 30 kJ/mol of that top, ωB97M-V at 25 °C settles it for all methods. Every method's barrier is along the path that is lowest by ωB97M-V, which needn't be its own lowest. Rates are Eyring's, with no tunnelling or recrossing. The continuum is that of pure water at 25 °C at every temperature, which is a rough stand-in for a hot or concentrated bath, and its own entropy is counted in the energy. Bringing molecules together costs a gas's entropy here, so a barrier from the separate reactants probably grows too fast with temperature, by roughly 15 kJ/mol in 100 K, and these rates give no reliable activation energy."}, "known_errors": "These calculations missed their check against measurements, in every method. On 31 measured rates of molecules in water, ωB97M-V's barriers are 13 kJ/mol (17%) off on average, which is over a hundredfold in rate. It orders 49 of 53 clearly different pairs of molecules' rates rightly, but its differences are about as far off as the measured ones are large. Against 19 etch rates of Si, Ge and their compounds, each taken as one site's barrier, it's 27 kJ/mol (30%) off, and orders only 16 of 21 clear pairs rightly, so it doesn't predict selectivities. Its 22 activation energies are 30 kJ/mol (51%) too low on average. No molecule tested an oxidation, fluoride's attack on Si, or any bond of Si or Ge but Si–O, and nothing tested HfO₂, ZrO₂, a low-k film or any III–V compound but AlN. For metals, ωB97M-V's barriers are 15 kJ/mol (29%) too low on average for eight exchanges on dissolved Al and Ga. Against nine etch rates of metals' oxides they are 44 (54%) too low, and order only 8 of 14 clear pairs rightly. In our own tests, three new searches in place of the one, with an earlier and less thorough way of following them up, moved 102 barriers by 4 kJ/mol (6%) on average, 13 of them by over 10, and by at most 26. Converging and vibrating the structures again in a triple-zeta basis on every atom moved 21 smaller cases' barriers by 1.2 kJ/mol (1.4%) on average, and by at most 4. The forces leave out the grid's response. Adding it, on a finer grid, moved 34 structures' free energies by 0.3 kJ/mol on average (0.4% of a typical barrier), and by at most 3.", "separate_reactants": {"about": "The zero of every level is the cluster alone at 1 mol/L, and the etchant together with its waters at 1 mol/L, each in the continuum. The cluster's form has OH(Ga) and OH(Ga)(In) in place of the named form's O(Ga)(In) and OH₂(Ga), since none was found that is clearly lower by ωB97M-V. Its metal has taken up no more water there, so the other levels include any that it then binds.", "cluster": {"centre": "Ga2", "centre's_charge": 1.39, "centre's_neighbours": [{"atoms": "Ga2–O5", "group": "OH(In), which leaves", "length_ang": 1.93, "bond_order": 0.48, "charge": -0.87, "hydrogen_bonds_accepted": 0}, {"atoms": "Ga2–O1", "group": "OH", "length_ang": 1.85, "bond_order": 0.65, "charge": -0.91, "hydrogen_bonds_accepted": 1, "angle_from_the_leaving_atom": 103}, {"atoms": "Ga2–O3", "group": "OH", "length_ang": 1.869, "bond_order": 0.61, "charge": -0.88, "hydrogen_bonds_accepted": 1, "angle_from_the_leaving_atom": 99}, {"atoms": "Ga2–O4", "group": "OH", "length_ang": 1.834, "bond_order": 0.71, "charge": -0.93, "hydrogen_bonds_accepted": 0, "angle_from_the_leaving_atom": 111}], "highest_filled_eV": -10.788, "lowest_empty_eV": -0.016}, "etchant_with_its_waters": {"molecules": "HF + 3 H₂O", "highest_filled_eV": -11.694}}, "mechanism": "binding first: the metal takes a new group, beside its waters or in place of one, and the bond breaks afterwards", "lowest_path_found": [{"point": "the reactants' complex", "molecules": "GaInH₁₃O₉⁺ + F⁻ + H₂O", "free_energy_at_25_C_kJ_per_mol": {"ωB97M-V": -69.3, "PBE0-D3(BJ)": -60.9, "r²SCAN-D4": -77.6, "LC-ωPBE-D3(BJ)": -65.4, "ωB97M-V in C-PCM": -82.9}, "energy_without_thermal_terms_by_ωB97M-V_kJ_per_mol": -137.1, "centre": "Ga6", "centre's_charge": 1.39, "centre's_neighbours": [{"atoms": "Ga6–O5", "group": "OH(In), which leaves", "length_ang": 1.908, "bond_order": 0.51, "charge": -0.86, "hydrogen_bonds_accepted": 0}, {"atoms": "Ga6–O7", "group": "OH", "length_ang": 1.868, "bond_order": 0.6, "charge": -0.88, "hydrogen_bonds_accepted": 1, "angle_from_the_leaving_atom": 106}, {"atoms": "Ga6–O8", "group": "OH", "length_ang": 1.861, "bond_order": 0.62, "charge": -0.89, "hydrogen_bonds_accepted": 1, "angle_from_the_leaving_atom": 98}, {"atoms": "Ga6–O12", "group": "OH", "length_ang": 1.834, "bond_order": 0.72, "charge": -0.93, "hydrogen_bonds_accepted": 0, "angle_from_the_leaving_atom": 113}]}, {"point": "saddle 1", "what": "Between the two ends of its descents, Ga6–F10 forms.", "unstable_mode_per_cm": "87i", "that_mode_mostly_changes": ["Ga6–F10"], "free_energy_at_25_C_kJ_per_mol": {"ωB97M-V": -42.7, "PBE0-D3(BJ)": -27.8, "r²SCAN-D4": -50.0, "LC-ωPBE-D3(BJ)": -34.9, "ωB97M-V in C-PCM": -52.7}, "energy_without_thermal_terms_by_ωB97M-V_kJ_per_mol": -112.3, "centre": "Ga6", "centre's_charge": 1.33, "centre's_neighbours": [{"atoms": "Ga6–O5", "group": "OH(In), which leaves", "length_ang": 1.919, "bond_order": 0.49, "charge": -0.85, "hydrogen_bonds_accepted": 0}, {"atoms": "Ga6–O7", "group": "OH", "length_ang": 1.843, "bond_order": 0.7, "charge": -0.94, "hydrogen_bonds_accepted": 0, "angle_from_the_leaving_atom": 115}, {"atoms": "Ga6–O8", "group": "OH", "length_ang": 1.884, "bond_order": 0.6, "charge": -0.9, "hydrogen_bonds_accepted": 1, "angle_from_the_leaving_atom": 97}, {"atoms": "Ga6–F10", "group": "F", "length_ang": 2.587, "bond_order": 0.14, "charge": -0.69, "hydrogen_bonds_accepted": 1, "angle_from_the_leaving_atom": 80}, {"atoms": "Ga6–O12", "group": "OH", "length_ang": 1.873, "bond_order": 0.59, "charge": -0.9, "hydrogen_bonds_accepted": 1, "angle_from_the_leaving_atom": 109}]}, {"point": "intermediate 1", "what": "an intermediate with the bond whole, and a new group other than water on the metal", "molecules": "GaInH₁₃O₉F + H₂O", "free_energy_at_25_C_kJ_per_mol": {"ωB97M-V": -68.8, "PBE0-D3(BJ)": -51.0, "r²SCAN-D4": -76.4, "LC-ωPBE-D3(BJ)": -58.8, "ωB97M-V in C-PCM": -83.3}, "energy_without_thermal_terms_by_ωB97M-V_kJ_per_mol": -135.5, "centre": "Ga6", "centre's_charge": 1.34, "centre's_neighbours": [{"atoms": "Ga6–O5", "group": "OH(In), which leaves", "length_ang": 1.923, "bond_order": 0.5, "charge": -0.86, "hydrogen_bonds_accepted": 0}, {"atoms": "Ga6–O7", "group": "OH", "length_ang": 1.884, "bond_order": 0.57, "charge": -0.89, "hydrogen_bonds_accepted": 1, "angle_from_the_leaving_atom": 111}, {"atoms": "Ga6–O8", "group": "OH₂", "length_ang": 2.089, "bond_order": 0.34, "charge": -0.73, "hydrogen_bonds_accepted": 0, "angle_from_the_leaving_atom": 87}, {"atoms": "Ga6–F10", "group": "F", "length_ang": 1.948, "bond_order": 0.42, "charge": -0.64, "hydrogen_bonds_accepted": 1, "angle_from_the_leaving_atom": 90}, {"atoms": "Ga6–O12", "group": "OH", "length_ang": 1.855, "bond_order": 0.68, "charge": -0.94, "hydrogen_bonds_accepted": 0, "angle_from_the_leaving_atom": 122}]}, {"point": "saddle 2", "what": "Between the two ends of its descents, Ga6–O5 breaks.", "unstable_mode_per_cm": "62i", "that_mode_mostly_changes": ["O5–Ga6"], "free_energy_at_25_C_kJ_per_mol": {"ωB97M-V": -42.2, "PBE0-D3(BJ)": -27.9, "r²SCAN-D4": -47.7, "LC-ωPBE-D3(BJ)": -33.5, "ωB97M-V in C-PCM": -57.8}, "energy_without_thermal_terms_by_ωB97M-V_kJ_per_mol": -106.9, "centre": "Ga6", "centre's_charge": 1.38, "centre's_neighbours": [{"atoms": "Ga6–O5", "group": "OH(In), which leaves", "length_ang": 2.978, "bond_order": 0.08, "charge": -0.94, "hydrogen_bonds_accepted": 1}, {"atoms": "Ga6–O7", "group": "OH", "length_ang": 1.841, "bond_order": 0.69, "charge": -0.96, "hydrogen_bonds_accepted": 0, "angle_from_the_leaving_atom": 67}, {"atoms": "Ga6–O8", "group": "OH", "length_ang": 1.877, "bond_order": 0.57, "charge": -0.84, "hydrogen_bonds_accepted": 2, "angle_from_the_leaving_atom": 77}, {"atoms": "Ga6–F10", "group": "F", "length_ang": 1.848, "bond_order": 0.54, "charge": -0.66, "hydrogen_bonds_accepted": 0, "angle_from_the_leaving_atom": 170}, {"atoms": "Ga6–O12", "group": "OH", "length_ang": 1.869, "bond_order": 0.6, "charge": -0.88, "hydrogen_bonds_accepted": 1, "angle_from_the_leaving_atom": 83}]}, {"point": "the products' complex", "molecules": "InH₁₀O₆⁺ + GaH₃O₃F⁻ + H₂O", "free_energy_at_25_C_kJ_per_mol": {"ωB97M-V": -50.6, "PBE0-D3(BJ)": -42.1, "r²SCAN-D4": -58.2, "LC-ωPBE-D3(BJ)": -46.2, "ωB97M-V in C-PCM": -68.8}, "energy_without_thermal_terms_by_ωB97M-V_kJ_per_mol": -114.0, "centre": "Ga6", "centre's_charge": 1.43, "centre's_neighbours": [{"atoms": "Ga6–O5", "group": "OH₂(In), which leaves", "length_ang": 3.622, "bond_order": 0, "charge": -0.74, "hydrogen_bonds_accepted": 0}, {"atoms": "Ga6–O7", "group": "OH", "length_ang": 1.855, "bond_order": 0.62, "charge": -0.88, "hydrogen_bonds_accepted": 1}, {"atoms": "Ga6–O8", "group": "OH", "length_ang": 1.857, "bond_order": 0.62, "charge": -0.88, "hydrogen_bonds_accepted": 1}, {"atoms": "Ga6–F10", "group": "F", "length_ang": 1.828, "bond_order": 0.58, "charge": -0.64, "hydrogen_bonds_accepted": 0}, {"atoms": "Ga6–O12", "group": "OH", "length_ang": 1.86, "bond_order": 0.61, "charge": -0.88, "hydrogen_bonds_accepted": 1}]}], "barrier": {"at_25_C_kJ_per_mol": {"ωB97M-V": 27.1, "PBE0-D3(BJ)": 33.1, "r²SCAN-D4": 29.9, "LC-ωPBE-D3(BJ)": 31.9, "ωB97M-V in C-PCM": 30.1}, "range_over_the_methods_kJ_per_mol": 6.0, "that_range_as_percent_of_ωB97M-V's_barrier": 22, "by_ωB97M-V_it_runs": "from the reactants' complex to saddle 2", "its_parts_by_ωB97M-V_kJ_per_mol": {"energy_in_a_vacuum": 78.9, "the_continuum": -48.8, "zero_point_energy": -2.5, "thermal_enthalpy": 1.0, "minus_T_times_entropy": -1.6}, "the_same_rise_by_the_structures'_B3LYP-D4_kJ_per_mol": 33.2}, "rates": [{"celsius": 25, "barrier_by_ωB97M-V_kJ_per_mol": 27.1, "log10_of_the_rate_per_second_with_1_mol_per_L_of_etchant": {"ωB97M-V": 8.0, "PBE0-D3(BJ)": 7.0, "r²SCAN-D4": 7.6, "LC-ωPBE-D3(BJ)": 7.2, "ωB97M-V in C-PCM": 7.5}}, {"celsius": 80, "barrier_by_ωB97M-V_kJ_per_mol": 27.3, "log10_of_the_rate_per_second_with_1_mol_per_L_of_etchant": {"ωB97M-V": 8.8, "PBE0-D3(BJ)": 7.9, "r²SCAN-D4": 8.5, "LC-ωPBE-D3(BJ)": 8.2, "ωB97M-V in C-PCM": 8.3}}], "net_reaction": {"about": "That bond's reaction with the neutral reagent, between separate molecules in the continuum with no explicit water, each at 1 mol/L but for water, which is pure. The form of [OH][Ga]([OH])(<-[OH2])[O][In]([OH])([OH])<-[OH2] that is used has OH(Ga) and OH(Ga)(In) in place of the named form's O(Ga)(In) and OH₂(Ga), since none was found that is clearly lower by ωB97M-V. Against eight measured equilibria, ωB97M-V's net reactions are 28 kJ/mol (109%) too favourable for the four in which HF replaces a borate's OH, and 6 (47%) off on average for the rest. Against the NBS tables (Wagman et al., J. Phys. Chem. Ref. Data 11, Suppl. 2, 1982), ωB97M-V in SMD hydrates a lone HF 14 kJ/mol (43%) too weakly, and a water 4 kJ/mol (16%) too strongly, which by itself makes the side with HF too high.", "smiles": "F + [OH][Ga]([OH])(<-[OH2])[O][In]([OH])([OH])<-[OH2] >> [OH][Ga]([OH])(<-[OH2])[F] + [OH][In]([OH])([OH])<-[OH2]", "free_energy_at_25_C_kJ_per_mol": {"ωB97M-V": -8.2, "PBE0-D3(BJ)": -3.1, "r²SCAN-D4": -3.5, "LC-ωPBE-D3(BJ)": -7.9, "CCSD(T)": -7.7, "ωB97M-V in C-PCM": 2.6}, "energy_without_thermal_terms_by_ωB97M-V_kJ_per_mol": 22.5}, "starts_in_the_search": 12122, "series": ["Ga(OH)₂(H₂O) bound to a metal through O, in which what changes is the group that leaves", "Ga(OH)₂(H₂O)–OIn(OH)₂(H₂O) with each etchant"], "structures_ang": {"the separate cluster": ["O -1.987 -0.583 0.917", "Ga -0.627 -1.515 0.079", "O 0.881 -1.516 1.182", "O -0.945 -3.170 -0.645", "O -0.030 -0.272 -1.271", "In 0.489 1.699 -0.593", "O 1.682 2.751 -1.837", "O -1.184 2.180 0.454", "O 1.909 0.827 0.859", "H -1.589 1.315 0.685", "H 0.701 -1.820 2.084", "H -1.794 -3.199 -1.111", "H 0.607 -0.650 -1.900", "H 1.179 3.491 -2.214", "H -2.852 -0.763 0.518", "H 1.988 1.332 1.686", "H 1.570 -0.108 1.108"], "the reactants' complex": ["O 1.558 2.488 0.864", "In 0.314 0.916 0.352", "O 0.567 -0.281 2.242", "O -1.493 1.835 1.325", "O 1.832 -0.349 -0.611", "Ga 1.939 -2.229 -0.304", "O 1.829 -2.451 1.547", "O 0.289 -2.690 -1.031", "O -1.163 -0.611 -0.303", "F -2.298 0.679 -2.228", "O -3.528 1.955 -0.339", "O 3.473 -2.979 -0.976", "O -0.174 1.895 -1.621", "H 1.997 2.291 1.705", "H 1.063 -1.151 2.065", "H -2.300 1.895 0.720", "H -1.312 2.740 1.627", "H 2.695 -2.554 1.970", "H -0.017 -3.563 -0.745", "H -0.706 -1.453 -0.610", "H -1.675 -0.248 -1.084", "H -0.279 -0.525 2.650", "H -4.294 1.445 -0.037", "H -3.153 1.447 -1.114", "H 3.495 -2.943 -1.944", "H 2.697 0.091 -0.597", "H -1.039 1.497 -1.974", "H -0.315 2.852 -1.548"], "saddle 1": ["O -0.953 2.514 -2.254", "In -0.614 0.823 -1.121", "O -2.411 0.943 0.151", "O -1.764 -0.343 -2.720", "O -0.363 -1.129 -0.215", "Ga 0.104 -1.416 1.623", "O -0.674 -2.901 2.390", "O 1.927 -1.804 1.349", "O 0.701 1.724 0.466", "F -2.370 -0.717 1.907", "O 2.898 0.155 -0.140", "O 0.113 0.229 2.518", "O 1.280 0.237 -2.248", "H -0.536 3.274 -1.821", "H -2.533 1.816 0.556", "H -2.492 0.160 -3.124", "H -2.166 -1.163 -2.386", "H -1.607 -2.662 2.512", "H 2.398 -1.985 2.176", "H 1.618 1.407 0.286", "H 0.466 1.258 1.338", "H -2.417 0.228 0.937", "H 2.624 -0.611 0.454", "H 3.865 0.202 -0.119", "H -0.820 0.387 2.744", "H 0.157 -1.709 -0.793", "H 1.551 0.915 -2.887", "H 2.019 0.170 -1.578"], "intermediate 1": ["O 0.557 3.050 -1.818", "In -0.091 1.383 -0.757", "O -0.669 2.339 1.045", "O -2.175 1.555 -1.766", "O -0.993 -0.424 0.098", "Ga -0.298 -1.339 1.639", "O 1.549 -1.021 1.830", "O -0.618 0.426 2.710", "O 1.957 0.776 0.008", "F -0.032 -2.939 0.560", "O 1.193 -2.396 -1.699", "O -1.395 -2.186 2.872", "O 0.450 0.014 -2.491", "H 0.997 2.763 -2.632", "H -0.074 3.074 1.253", "H -2.416 2.471 -1.985", "H -2.898 1.222 -1.208", "H 2.045 -1.807 1.557", "H -1.469 0.405 3.175", "H 1.876 0.083 0.752", "H 2.428 1.533 0.392", "H -0.640 1.261 2.094", "H 0.760 -2.622 -0.834", "H 2.146 -2.409 -1.519", "H -1.481 -3.122 2.639", "H -1.151 -1.071 -0.607", "H 0.724 -0.909 -2.195", "H -0.283 -0.110 -3.115"], "saddle 2": ["O 3.168 -0.236 -1.368", "In 1.514 -0.169 -0.132", "O 0.139 0.490 -1.832", "O 0.888 -2.310 -0.523", "O 0.067 -0.254 1.350", "Ga -2.614 -0.833 0.191", "O -2.605 -0.886 2.031", "O -2.147 0.796 -0.615", "O 3.053 -0.828 1.488", "F -4.393 -1.071 -0.249", "O -0.816 2.859 0.550", "O -1.689 -2.194 -0.693", "O 1.718 2.076 0.310", "H 2.927 0.128 -2.232", "H 0.055 -0.190 -2.520", "H -0.129 -2.317 -0.605", "H 1.234 -2.662 -1.358", "H -1.663 -0.779 2.257", "H -2.865 1.133 -1.172", "H 2.759 -0.623 2.392", "H 3.932 -0.423 1.400", "H -0.788 0.617 -1.451", "H -1.357 2.107 0.189", "H -1.106 2.968 1.469", "H -2.094 -3.058 -0.523", "H -0.113 0.647 1.657", "H 2.132 2.566 -0.420", "H 0.792 2.450 0.409"], "the products' complex": ["O 2.107 -1.911 1.072", "In 1.121 -0.380 0.049", "O 0.305 0.496 1.960", "O 1.603 -1.244 -2.043", "O -0.184 0.992 -1.140", "Ga -3.140 0.588 0.914", "O -2.765 0.926 -0.870", "O -1.991 1.716 1.839", "O -0.641 -1.766 -0.125", "F -4.879 0.971 1.331", "O 3.389 0.649 -2.652", "O -2.796 -1.215 1.219", "O 2.579 1.131 -0.199", "H 3.053 -1.706 1.114", "H 0.211 -0.184 2.646", "H 2.034 -2.112 -1.980", "H 2.282 -0.631 -2.445", "H -3.169 0.279 -1.468", "H -2.312 1.939 2.726", "H -0.385 -2.685 0.054", "H -1.458 -1.580 0.449", "H -0.584 0.985 1.929", "H 0.054 1.921 -0.998", "H 3.157 0.945 -1.716", "H -2.742 -1.429 2.163", "H -1.195 0.941 -1.048", "H 3.066 1.350 -3.237", "H 3.283 1.013 0.457"]}, "run_times": ["search by a learned potential (OrbMol-v2) plus a model of solvation (28 atoms): 871 s on 32 vCPUs (AMD EPYC).", "convergence of saddles, with the descents to their ends, by B3LYP-D4 in C-PCM water, in PySCF, 2 runs (28 atoms): 808 to 923 s each on 16 vCPUs (AMD EPYC).", "relaxation of the lowest candidates by B3LYP-D4 in C-PCM water, in PySCF, 3 runs (28 atoms): 473 to 812 s each on 16 vCPUs (AMD EPYC).", "search by a learned potential (OrbMol-v2) plus a model of solvation, 7 runs (11 to 28 atoms): 79 to 1,579 s each on 16 vCPUs (AMD EPYC).", "vibrations by B3LYP-D4 in C-PCM water, in PySCF, 5 runs (28 atoms): 773 to 1,095 s each on 32 vCPUs (AMD EPYC, Intel Xeon).", "def2-TZVPD single points in PySCF, in four functionals in SMD water, and in ωB97M-V also in C-PCM and a vacuum, 5 runs (28 atoms): 743 to 874 s each on 8 vCPUs (AMD EPYC, Intel Xeon).", "relaxation of the lowest candidates by B3LYP-D4 in C-PCM water, in PySCF, 6 runs (17 atoms): 57 to 318 s each on 8 vCPUs (AMD EPYC, Intel Xeon).", "vibrations by B3LYP-D4 in C-PCM water, in PySCF, 3 runs (17 atoms): 321 to 349 s each on 16 vCPUs (AMD EPYC, Intel Xeon).", "def2-TZVPD single points in PySCF, in four functionals in SMD water, and in ωB97M-V also in C-PCM and a vacuum, 8 runs (2 to 17 atoms): 11 to 508 s each on 4 vCPUs (AMD EPYC, Intel Xeon).", "relaxation of the lowest candidates by B3LYP-D4 in C-PCM water, in PySCF, 8 runs (2 to 11 atoms): 12 to 154 s each on 4 vCPUs (AMD EPYC, Intel Xeon).", "vibrations by B3LYP-D4 in C-PCM water, in PySCF, 5 runs (2 to 11 atoms): 7 to 196 s each on 4 vCPUs (AMD EPYC, Intel Xeon).", "search by a learned potential (OrbMol-v2) plus a model of solvation, 3 runs (2 to 10 atoms): 11 to 211 s each on 4 vCPUs (AMD EPYC)."]}